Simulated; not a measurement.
{"formula": "Hf3TiSb2As2", "space_group": "P3m1", "property": "plasma frequency and Fermi velocity", "method": {"name": "r²SCAN", "program": "The DFT code and BoltzTraP2 26.3.1", "known_error": "In our tests on 28 metals, its plasma frequencies missed the measured ones by 13% in the median and were mostly too high, most of all in the magnets Fe and FeSn, at 1.7 and 2.6 times the measured."}, "notes": ["BoltzTraP2 interpolated the bands from 2694 irreducible k-points. The sums over the Fermi surface are at 300 K, without spin–orbit coupling. The plasma frequency is Drude's, unscreened. All electrons are taken to have one mean free path λ, which isn't calculated. Correlations that make electrons heavier are left out."], "values": {"plasma_frequency_eV": 2.29, "rms_fermi_velocity_1e5_m_per_s": 3.73, "resistivity_times_mean_free_path_1e-16_ohm_m2": 38.6, "lowest_plasma_frequency_eV": 1.85, "highest_plasma_frequency_eV": 2.48, "resistivity_times_mean_free_path_along_best_axis_1e-16_ohm_m2": 33.2, "resistivity_times_mean_free_path_along_worst_axis_1e-16_ohm_m2": 57.7}, "structure": {"cell": {"a": 3.866, "c": 13.002}, "sites": [["Hf", "1a", 0, 0, 0], ["Hf", "1a", 0, 0, 0.29], ["Hf", "1b", "1/3", "2/3", 0.5113], ["Ti", "1b", "1/3", "2/3", 0.792], ["Sb", "1a", 0, 0, 0.6566], ["Sb", "1b", "1/3", "2/3", 0.1453], ["As", "1c", "2/3", "1/3", 0.4006], ["As", "1c", "2/3", "1/3", 0.8892]], "relaxed_in": "r²SCAN", "starting_structure": "a calculated one from the Open Quantum Materials Database"}, "ground_state": {"method": "r²SCAN", "program": "dft", "energy_above_hull_meV_per_atom": 1, "magnetic_order": "none"}, "notes_on_the_results": {"notes": ["The plasma frequency is 2.48 eV in the ab plane and 1.85 along c, with a root mean square of 2.29. On their own k-mesh, these sums have 0.30 states per eV and atom at the Fermi level.", "The resistivity times λ is 33.2 × 10⁻¹⁶ Ω m² in the ab plane and 57.7 along c, with a harmonic mean of 38.6."]}, "run_times": {"this_property": ["r²SCAN single point with band energies (8 atoms, 300 k-points, bands at 69 k-points): 21 s on 4 vCPUs (AMD EPYC).", "r²SCAN single point with band energies, 9 runs (8 atoms, 300 k-points): from 17 s (bands at 147 k-points) to 54 s (bands at 1,347 k-points) on 16 vCPUs (AMD EPYC), summing to 5.3 min.", "BoltzTraP2, band interpolation and Boltzmann transport, 5 runs (8 atoms, 7 bands): from 4 s (69 irreducible k-points) to 40 s (2,694 irreducible k-points) on 4 vCPUs (AMD EPYC), summing to 60 s.", "Together these used 90 vCPU-minutes."]}}